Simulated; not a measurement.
{"formula": "Na3VOS3", "space_group": "Pnma", "property": "electronic permittivity and Born charges", "method": {"name": "HSE06 perturbation theory, with the ions held, on the structure from r²SCAN", "program": "dft", "known_error": "In our tests of HSE06 on 19 crystals without moments, the electronic permittivity was typically 2% from the measured one, and at worst 35% too low."}, "notes": ["The indices and the reflectance, at normal incidence, hold well below the gap and above the vibrations, and the polarisability is by Clausius and Mossotti's relation. A single permittivity is a mean over directions, and the single index and the reflectance follow from the mean electronic permittivity. The principal indices are listed lowest first, and the birefringence is their spread.", "Tensors have x along a and y in the plane of a and b, and a Born tensor is that of the atom at its site's listed position, with a row for each direction of the field. An element's sites are numbered in the structure's order.", "The structure's stability wasn't tested in HSE06.", "The remaining notes are on the crystal's structure and ground state.", "In our tests on thirteen oxides of pentavalent V, the gap in r²SCAN was from 13% narrower than the measured one to 30% wider, and more often wider."], "structure": {"cell": {"a": 5.881, "b": 9.645, "c": 11.858}, "sites": [["Na", "4c", 0.2369, 0.25, 0.1314], ["Na", "8d", 0.2516, 0.0439, 0.8706], ["V", "4c", 0.1544, 0.25, 0.5467], ["O", "4c", 0.3731, 0.25, 0.9483], ["S", "4c", 0.25, 0.25, 0.3687], ["S", "8d", 0.2302, 0.5601, 0.1256]], "relaxed_in": "r²SCAN", "starting_structure": "a measured one from the Crystallography Open Database"}, "values": {"electronic_permittivity": 3.71, "refractive_index": 1.92, "principal_refractive_indices": [1.765, 1.993, 2.007], "birefringence": 0.242, "reflectance_below_the_gap": 0.1, "electronic_polarisability_Å3_per_formula_unit": 19.0, "electronic_permittivity_tensor": [[3.11, 0, 0], [0, 4.03, 0], [0, 0, 3.97]], "born_charges_e": [{"site": "Na1", "mean": 1.35, "tensor": [[1.25, 0, -0.22], [0, 1.53, 0], [0.03, 0, 1.25]]}, {"site": "Na2", "mean": 1.12, "tensor": [[1.2, 0.21, 0.12], [0, 1.06, -0.42], [-0.01, -0.25, 1.12]]}, {"site": "V", "mean": 2.57, "tensor": [[2.03, 0, -0.04], [0, 2.88, 0], [-0.05, 0, 2.79]]}, {"site": "O", "mean": -1.43, "tensor": [[-2.92, 0, -0.05], [0, -0.75, 0], [-0.14, 0, -0.62]]}, {"site": "S1", "mean": -1.69, "tensor": [[-0.93, 0, 0.29], [0, -1.05, 0], [0.44, 0, -3.09]]}, {"site": "S2", "mean": -1.52, "tensor": [[-0.91, -0.27, 0.18], [-0.54, -2.36, 0.75], [0.3, 0.92, -1.28]]}]}, "ground_state": {"method": "r²SCAN", "program": "dft", "energy_above_hull_meV_per_atom": 0, "magnetic_order": "none"}, "run_times": {"this_property": ["HSE06 single point (32 atoms, 12 k-points): 25 s on 16 vCPUs (AMD EPYC).", "HSE06 DFPT permittivity and Born charges with their ground state (32 atoms, 12 k-points, further k-points of its own for the field's response): 81 s on 32 vCPUs (AMD EPYC).", "Together these used 50 vCPU-minutes."]}}